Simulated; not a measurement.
{"formula": "Li2Mn3GaO8", "space_group": "C2/m", "property": "band gap", "method": {"name": "HSE06, without phonons or spin–orbit coupling", "program": "dft", "known_error": "In our tests on 44 magnetic insulators of 3d metals, HSE06 missed the measured gap, mostly an edge of absorption, by 0.7 eV on average, and was usually too wide."}, "notes": ["Whether the gap is direct is judged in the zone of the magnetic cell, which is twice as large as the crystal's primitive cell and folds its bands.", "The remaining notes are on the crystal's structure and ground state.", "r²SCAN+U can choose the wrong magnetic order, or give one to a crystal that really has none."], "structure": {"cell": {"a": 10.114, "b": 5.714, "c": 5.784, "beta": 123.23}, "sites": [["Li", "4i", 0.3869, 0, 0.1331], ["Mn", "2a", 0, 0, 0], ["Mn", "4f", 0.25, 0.25, 0.5], ["Ga", "2c", 0, 0, 0.5], ["O", "4i", 0.2373, 0, 0.7109], ["O", "4i", 0.259, 0, 0.2928], ["O", "8j", 0.0238, 0.2275, 0.2681]], "relaxed_in": "r²SCAN+U (U = 1.7 eV on Mn)", "starting_structure": "a calculated one from the Materials Project"}, "values": {"band_gap_eV": 2.29, "gap_type": "indirect", "least_direct_gap_eV": 2.63, "sizes_of_the_largest_moments_within_atomic_spheres_μB": {"Mn": 3.36}}, "ground_state": {"method": "r²SCAN+U", "program": "dft", "energy_above_hull_meV_per_atom": 5, "band_gap_eV": 0.98, "magnetic_order": "antiferromagnetic"}, "run_times": {"this_property": ["HSE06 single point with band energies (28 atoms, 24 k-points, bands at 4 k-points, spin-polarised): 45 s on 16 vCPUs (Intel Xeon)."]}}